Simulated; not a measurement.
{"what": "Modifying a surface, as before an etch: added Cl, on bare Ta(110)", "coverage": "1 Cl atom in the cell, which is 1.1 per nm², or 1/12 for each (1×1) cell of the unreconstructed face", "series": "The coverage changes, through 1, 3, 4, 6, 9, 12 and 18 in the cell.", "method": "Plane-wave PAW DFT in our DFT code, with a smooth cutoff centred on 570 eV, a shifted 3×4 mesh, a dipole correction, and Gaussian smearing of 0.2 eV, extrapolated to zero. Slabs and gases were relaxed in r²SCAN+rVV10. RPBE and rev-vdW-DF2 are single points on the r²SCAN+rVV10 structures and lattice, and of those only rev-vdW-DF2 has dispersion. The cell keeps the untreated lattice, so a modified layer can be strained. Energies have no zero-point, thermal or spin–orbit terms, and none is a barrier. Each slab's energy had a search for lower electronic states, spin-polarised ones included. Each gas is the lowest of a few shapes, in each functional's own lowest spin, which needn't be the measured ground state.", "starting_surface": "Ta₆₀, over 92.0 Å². The slab was cut from the bulk crystal, with 5 atomic layers. The lowest 2 are held at the bulk's places.", "search": "Basin hopping with short anneals, on the learned potentials PET-MAD-XS and PET-MAD-S (1.6), which have no spin, tried 7,283 structures, with the added atoms on the surface, in its bonds and beneath it. The surface's own atoms could move, but none was added or lost. A structure didn't count if a molecule had come off, if two like added atoms had bonded, if one lay among the held atoms, or if it stood over 6 Å above the starting top. DFT calculated 1 of them and relaxed 1, with PET-MAD-S choosing the optimiser's steps. DFT ranked them without spin, apart from the few that had a search for lower states. The lowest in this cell needn't be the real surface's form, nor one that it can reach.", "known_errors": "This kind's check against measurements passed for structures, and missed for energies and levels. In r²SCAN+rVV10, 25 bond lengths of adatoms on metals, Si and Ge were off by a mean 1.3% (0.03 Å), and the commonest site was right in all 30 layers, though for I on Ni(100) the lowest structure was a rebuilt one, and not the measured overlayer. It overbound H, O, Cl and I on metals by a mean 12% of the bond to the free atom (0.41 eV in 14 cases, against a mark of 8%), and by 28% in the four with a halogen. On those 14, rev-vdW-DF2 erred by 12% and RPBE by 5%. They take the lowest calculated coverage, which can be below the measured one. In r²SCAN+rVV10, eight changes of a work function, ionisation energy or electron affinity were off by a mean 38% (0.51 eV, against a mark of 25%), and 11 of 12 measured signs were right. The largest error was 87% (2.6 eV), for O on diamond, where the search found a rebuilt layer that the real surface needn't have. Against nine measured enthalpies of reactions among main-group gases, the bare electronic energies were off by a mean 2% (0.16 eV) in r²SCAN+rVV10, 8% in RPBE, 5% in rev-vdW-DF2 and 2% in HSE06. Against four of tungsten's fluorides, which also lack spin–orbit coupling, r²SCAN+rVV10 overbound by a mean 7% (0.9 eV). Removal energies haven't been checked against measurements, and aren't etch rates. They can jump by several eV between coverages, with how well the hole heals. Of about 1,600 whose remaining atoms another calculation also reached, a fifth were over 10% lower with the rest in its lowest known form. RPBE's removal energies can be far below the others'. In one test each on Si, TiN and HfO₂, relaxing the slabs in RPBE at its own volume raised them by 1, 5 and 19% (up to 0.65 eV), which closed under a fifth of that difference. A second search, twice as hard and from another seed, ended over 0.05 eV a cell above or below the first in 3 of 78 plain overlayers, and in 33 of 76 rebuilt layers. Those 33 differed by a median 3% of the mean reaction energy (0.04 eV), and four by over 10%. On the same structures and one k-point, VASP differed from our DFT code by a mean 0.7% in both 173 reaction energies (0.01 eV) and 100 removal energies (0.03 eV).", "lowest_structure_in_r²SCAN+rVV10": "The added atoms lie on the surface, and break none of its back bonds.", "reaction_energies_eV (negative is downhill)": [{"reaction": "1/2 Cl₂(g) → Cl(surface)", "mean_from_the_starting_surface": {"r²SCAN+rVV10": -3.73, "RPBE": -2.9, "rev-vdW-DF2": -3.36}, "methods_on_its_sign": "they agree"}, {"reaction": "Cl(g) → Cl(surface)", "mean_from_the_starting_surface": {"r²SCAN+rVV10": -5.04, "RPBE": -4.19, "rev-vdW-DF2": -4.77}, "methods_on_its_sign": "they agree"}, {"reaction": "HCl(g) → Cl(surface) + 1/2 H₂(g)", "mean_from_the_starting_surface": {"r²SCAN+rVV10": -2.77, "RPBE": -1.99, "rev-vdW-DF2": -2.5}, "methods_on_its_sign": "they agree"}], "taking_off_an_atom": {"about": "The energy to take one atom of the surface into the gas, alone or with ligands from within 5 Å. PET-MAD-S ranked up to 12 unlike atoms that have enough within that reach, mostly with only their own and the nearest others, and DFT relaxed what the easiest of those left behind. That had no further search, so each value is an upper bound on its reaction's energy in this cell. A lone atom was taken from a modified site. Bonds and moves are net changes, since a like atom can drop into the hole. Only these products were tried.", "from_this_surface": [{"leaves_as": "Ta(g)", "its_unpaired_electrons_in_r²SCAN+rVV10": 3, "energy_eV": {"r²SCAN+rVV10": 9.62, "RPBE": 8.55, "rev-vdW-DF2": 9.47}, "methods_on_the_sign": "they agree", "bonds_cut": {"Ta–Ta": 6, "Ta–Cl": 1}, "net_bonds_gained_by_the_rest": {"Ta–Cl": 1}, "atoms_tried": 2, "largest_move_of_the_rest_Å": 0.69, "doubts": ["Some of these results are doubtful; see the notes after them."], "notes_on_the_results": {"doubts": ["It's magnetic in r²SCAN+rVV10 (0.8 μB over all atoms) but hardly or not at all in RPBE, so that may be r²SCAN's known excess of magnetism."]}}], "from_the_starting_surface": [{"leaves_as": "Ta(g)", "its_unpaired_electrons_in_r²SCAN+rVV10": 3, "energy_eV": {"r²SCAN+rVV10": 9.87, "RPBE": 8.85, "rev-vdW-DF2": 9.7}, "methods_on_the_sign": "they agree", "bonds_cut": {"Ta–Ta": 6}, "atoms_tried": 2, "largest_move_of_the_rest_Å": 0.15}]}, "the_modified_layer": {"about": "All in r²SCAN+rVV10, as means over each group. For the surface's own atoms, two numbers are the values before and after the modification. Bonds are judged by distance. A back bond joins two of the starting surface's atoms, other than H and terminal groups, and counts as broken once it's 25% longer or another atom has gone into it. ICOHP (more negative for a stronger covalent bond, and not a bond energy) and the bond order ICOBI come from our DFT code's own, still provisional projection, and compare only between bonds of the same elements. Bader's charges are left out where their basins are in doubt. Löwdin's depend on the projection, and show only trends.", "added_atoms": [{"atoms": "1 Cl, bonded to 3 Ta", "height_over_those_Å": 1.8, "Bader_charge_e": -0.72, "Löwdin_charge_e": -0.15, "Cl–Ta": {"length_Å": 2.598, "range_Å": [2.53, 2.74], "ICOHP_eV": -2.42, "ICOBI": 0.33}}], "lowest_and_highest_added_atom_over_the_starting_top_Å": [1.84, 1.84], "mean_distance_to_the_nearest_like_added_atom_Å": {"Cl": 9.32}, "the_surface's_atoms": [{"atoms": "3 Ta, bonded to 1 Cl of the added atoms", "rise_Å": 0.04, "Bader_charge_e": [-0.12, 0.09], "change_of_Löwdin_charge_e": 0.08, "back_bonds_an_atom": {"before": 6.0, "kept": 6.0}, "kept_back_bonds": {"to": "Ta", "length_Å": [2.825, 2.853], "ICOHP_eV": [-2.38, -2.24], "ICOBI": [0.576, 0.543]}}], "broken_back_bonds_in_the_cell": 0}, "levels_eV": {"work_function_before_and_after": {"r²SCAN+rVV10": [4.94, 4.77], "RPBE": [4.63, 4.48], "rev-vdW-DF2": [4.93, 4.79]}, "its_change": {"r²SCAN+rVV10": -0.17, "RPBE": -0.15, "rev-vdW-DF2": -0.15}}, "other_structures": {"others_that_r²SCAN+rVV10_relaxed_to_within_0.01_to_0.2_eV_a_cell": 0}, "structure": {"about": "Relaxed in r²SCAN+rVV10, in Cartesian Å, and without its 36 deepest atoms.", "cell": [[10.924, 0.0, 0.0], [-3.972, 8.427, 0.0], [0.0, 0.0, 29.0]], "added": ["Cl 0.85 5.91 13.04"], "others": ["Ta 2.57 6.36 11.24", "Ta -0.58 4.87 11.24", "Ta -0.02 7.77 11.23", "Ta 1.49 0.71 11.22", "Ta 4.46 2.11 11.22", "Ta 2.00 3.48 11.21", "Ta 7.47 3.52 11.19", "Ta 5.44 7.71 11.19", "Ta 9.92 2.10 11.19", "Ta 4.98 4.91 11.19", "Ta 6.95 0.72 11.18", "Ta 7.93 6.34 11.18", "Ta 0.99 5.62 9.02", "Ta 2.98 1.41 8.98", "Ta 0.50 2.81 8.98", "Ta 3.47 4.21 8.98", "Ta 5.45 0.00 8.98", "Ta -1.49 7.03 8.98", "Ta 5.96 2.81 8.98", "Ta 0.00 0.00 8.98", "Ta 8.44 1.40 8.95", "Ta 6.46 5.62 8.95", "Ta 8.93 4.21 8.94", "Ta 3.98 7.03 8.94"]}, "run_times": ["r²SCAN+rVV10 relaxation of the starting surface in our DFT code, with other functionals' single points (60 atoms): 2,063 s on 32 vCPUs (Intel Xeon).", "r²SCAN+rVV10 relaxations of a gas in our DFT code, with other functionals' single points, 5 runs (1 to 2 atoms): 29 to 640 s each on 8 vCPUs (AMD EPYC).", "relaxations with the treatment undone, on the learned potential PET-MAD-S (1.6): 13 s on 32 vCPUs (AMD EPYC 9755).", "r²SCAN+rVV10 relaxations of the surfaces that products leave behind, in our DFT code, with other functionals' single points, 2 runs (59 to 60 atoms): 3,708 to 3,716 s each on 32 vCPUs (Intel Xeon).", "basin hopping on the learned potentials PET-MAD-XS and PET-MAD-S (1.6), 2 runs (61 atoms): 540 to 570 s each on 16 vCPUs (AMD EPYC).", "r²SCAN+rVV10 relaxations of a coverage's candidates in our DFT code, with other functionals' single points (61 atoms): 5,040 s on 32 vCPUs (Intel Xeon)."]}